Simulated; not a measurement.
{"formula": "Y4AsP3", "space_group": "Cmmm", "property": "band gap", "method": {"name": "HSE06, without phonons or spin–orbit coupling", "program": "dft", "known_error": "In our tests HSE06 closed several narrow gaps, of up to 0.3 eV, and an optical one of 0.75 eV. A zero can also be false where the real crystal has a lower symmetry."}, "values": {"band_gap_eV": 0.0}, "structure": {"cell": {"a": 8.088, "b": 11.437, "c": 4.043}, "sites": [["Y", "4g", 0.2461, 0, 0], ["Y", "4j", 0, 0.2481, 0.5], ["As", "2c", 0.5, 0, 0.5], ["P", "2d", 0, 0, 0.5], ["P", "4e", 0.25, 0.25, 0]], "relaxed_in": "r²SCAN", "starting_structure": "a calculated one from the Alexandria database"}, "ground_state": {"method": "r²SCAN", "program": "dft", "energy_above_hull_meV_per_atom": 4, "band_gap_eV": 0.0, "magnetic_order": "none"}, "notes_on_the_results": {"notes": ["The valence and conduction bands overlap, by at least 0.41 eV."]}, "run_times": {"this_property": ["HSE06 single point with band energies (8 atoms, 105 k-points, bands at 6 k-points): 1.9 min on 16 vCPUs (AMD EPYC)."]}}